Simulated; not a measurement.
{"formula": "Ag2CuFeF7", "space_group": "C2/c", "property": "magnetic ground state among collinear orders", "method": {"name": "r²SCAN+U (U = 3 eV on Cu and 2.5 eV on Fe)", "program": "dft", "known_error": "On oxides and halides with a U in our tests, it told rightly whether a magnet has a net moment or is an antiferromagnet in 158 of 184, missed measured ordered moments by 0.3 μB on average, and gave an order to 10 of 11 that really have none. Its competing phases and elements may have used one too. Put on one zero, their energies agreed within 0.13 meV per atom in nine of ten, but about one magnetic run in fifty ended in another state."}, "notes": ["The moments are spins alone, and a site's is that within a sphere whose radius is about 0.4 of its atom's shortest bond.", "A label such as F4 counts that element's sites, in the structure's order.", "In our tests on five chlorides and bromides, the gap in r²SCAN with a U was up to 1.5 eV too narrow. We have tested no fluoride, whose gap may be several eV too narrow.", "Where Cu is beyond divalent, the gap and the moments can be false: r²SCAN with a U gave both to LaCuO₃, whose films are paramagnetic metals (Wang et al., arXiv:2504.07369, 2025).", "With a U, an order of the d orbitals can distort a crystal far more than it really does."], "caution": "Some of these results are doubtful; see the notes after them.", "structure": {"cell": {"a": 12.622, "b": 7.488, "c": 7.543, "beta": 124.56}, "sites": [["Ag", "4a", 0, 0, 0], ["Ag", "4c", 0.25, 0.25, 0], ["Cu", "4d", 0.25, 0.25, 0.5], ["Fe", "4b", 0, 0.5, 0], ["F", "4e", 0, 0.5705, 0.25], ["F", "8f", 0.1167, 0.3083, 0.1528], ["F", "8f", 0.1411, 0.3363, 0.5957], ["F", "8f", 0.1577, 0.0316, 0.4231]], "relaxed_in": "r²SCAN+U (U = 3 eV on Cu and 2.5 eV on Fe)", "starting_structure": "a guess, made by putting other elements into another crystal's structure, and relaxing or resizing it with learned potentials"}, "values": {"magnetic_order": "antiferromagnetic", "kind_of_order_is_decided_in_this_method": true, "net_moment_μB_per_formula_unit": 0.0, "site_moments_μB": {"Cu": [0.79, -0.79], "Fe": [4.04, -4.04], "F4": [0.05, -0.05], "F2": [0.1, -0.1], "F3": [0.05, -0.05]}, "list_of_orders": [{"order": "the ground state's order (spins opposed in half of the Cu–Fe pairs at 3.71 Å, all of the Fe–Fe pairs at 3.77 Å, all of the Cu–Cu pairs at 5.18 Å and half of the Cu–Fe pairs at 6.47 Å)", "energy_meV_per_magnetic_atom": -26}, {"order": "spins opposed in half of the Cu–Fe pairs at 3.71 Å, all of the Fe–Fe pairs at 3.77 Å, half of the Cu–Cu pairs at 5.18 Å and half of the Cu–Fe pairs at 6.47 Å", "energy_meV_per_magnetic_atom": -25}, {"order": "spins opposed in half of the Cu–Fe pairs at 3.71 Å, all of the Fe–Fe pairs at 3.77 Å, none of the Cu–Cu pairs at 5.18 Å and half of the Cu–Fe pairs at 6.47 Å", "energy_meV_per_magnetic_atom": -25}, {"order": "Cu opposed to Fe (spins opposed in all of the Cu–Fe pairs at 3.71 Å, none of the Fe–Fe pairs at 3.77 Å, none of the Cu–Cu pairs at 5.18 Å and all of the Cu–Fe pairs at 6.47 Å)", "energy_meV_per_magnetic_atom": -12.8}, {"order": "parallel spins", "energy_meV_per_magnetic_atom": 0}]}, "ground_state": {"method": "r²SCAN+U", "program": "dft", "energy_above_hull_meV_per_atom": 7}, "notes_on_the_results": {"notes": ["By their coarse meshes of k-points, the list's energies can be several meV off.", "The crystal's relaxation began in space group Imma with 22 atoms in the primitive cell, and didn't keep that symmetry.", "Spins are opposed in all of the Cu–Fe pairs at 3.67 Å and in none at 3.77 Å. The pairs that F bridges at over 140° are Fe–F–Fe at 3.77 Å (149°), all opposed.", "This is the lowest state found from 14 collinear starts. The list's distances and energies, per Cu or Fe atom, are from rougher runs with fewer k-points, on the structure relaxed from parallel spins. With the two compared states relaxed and with the full k-points, this state lies 35 meV per Cu or Fe atom below parallel spins. The list leaves out further states, from −19.5 up.", "The electrons with a U may settle in several states, and this is the lowest that a search found in this cell. The orbitals with a U have less symmetry than the starting structure, and the atoms were free to follow."]}}